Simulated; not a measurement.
{"material": "amorphous Si₆₁B₃₉ oxide", "family": "silicate glasses and oxynitrides", "design": {"base": "Si", "second": "B", "second_percent": 39, "third": null, "third_percent": 0, "fourth": null, "fourth_percent": 0, "nitrogen": 0}, "nominal_atomic_percent": {"B": 13.9, "O": 64.35, "Si": 21.75}, "method": "The learned potential PET-MAD-S 1.6 cooled 6 melts of about 101 atoms (starting temperature 4300 to 4500 K) at 120 K/ps, with its pressure corrected to DFT's, to 45% of their starting temperature, and then to 300 K in a few ps. r²SCAN+rVV10 then relaxed each glass's atoms and volume at 0 K. Springs kept the hot anions from pairing. So fast a quench leaves more disorder than a real glass has, and the composition may really crystallise or unmix. VASP then calculated the cells in r²SCAN+rVV10 at one k-point, without spin. A learned potential proposes how the ions follow a strain or a field, and directions in which it slides are pinned. That can leave one cell's modulus a fifth too high. The moduli are Voigt's averages, an upper bound. Neighbours are counted within 1.32 times the cation's usual distance to its three nearest anions, and their means are over the cations. The mean bond length averages each kind of bond's median. The formation energy is from the elements' crystals and molecules, with no correction. The electrons' responses are plain r²SCAN's. The spectrum is of independent electrons on a finer mesh, with the empty bands raised by HSE06's shift. Tauc's line is fitted where α is 30,000 to 200,000 per cm, and no gap is given where it ends well below the cells' lowest transitions. The index is at 633 nm, from ε∞ in a finite field, with that spectrum's dispersion.", "check_against_measurements": {"summary": "Against measurements on dense films and bulk glasses of oxides and oxynitrides, this method's mean error, and its root-mean-square error in a change, were: density 1% low and 5% (45 cases); Young's modulus 18% low and 21% (29 cases); index 1% high and 3% (34 cases); dielectric constant κ 3% low and 37% (76 cases); Tauc gap 13% low and 23% (31 cases, and 1 with no value). Over amorphous materials of all sorts, they were 1% high and 2% for 50 bond lengths, and 1% high and 13% for 53 coordination numbers. No formation energy or thermal conductivity was compared.", "properties": {"density": {"bar": "met", "least_change_taken_as_resolved": "12%"}, "Young's modulus": {"bar": "missed, with an error in a change of 21% (23% among films), against a bar of 11% and 64% for predicting no change", "least_change_taken_as_resolved": "26%"}, "refractive index": {"bar": "missed, with an error in a change of 4.1% among films, against a bar of 3.5% and 19% for predicting no change", "least_change_taken_as_resolved": "7%"}, "dielectric constant κ": {"bar": "missed, with an error in a change of 37% (45% among films), against a bar of 15% and 90% for predicting no change", "least_change_taken_as_resolved": "45%"}, "Tauc gap": {"bar": "missed, with an error in a change of 23%, against a bar of 9% and 39% for predicting no change", "least_change_taken_as_resolved": "26%"}, "mean bond length": {"bar": "missed, with an error in a change of 2.7% among films, against a bar of 2% and 22% for predicting no change", "least_change_taken_as_resolved": "4%"}, "mean coordination number": {"bar": "missed, with an error in a change of 13% (15% among films), against a bar of 10% and 69% for predicting no change", "least_change_taken_as_resolved": "17%"}}}, "density_g_per_cm3": {"mean": 2.114, "standard_error": 0.029, "cells": 6}, "youngs_modulus_gpa": {"mean": 46.713, "standard_error": 1.58, "cells": 6}, "refractive_index": {"mean": 1.474, "standard_error": 0.004, "cells": 4}, "static_dielectric_constant": {"mean": 3.746, "standard_error": 0.025, "cells": 4}, "tauc_gap_ev": {"mean": 8.436, "standard_error": 0.046, "cells": 4}, "mean_coordination": {"mean": 3.602, "standard_error": 0.009, "cells": 6}, "mean_bond_length_angstrom": {"mean": 1.537, "standard_error": 0.001, "cells": 6}, "formation_energy_ev_per_atom": {"mean": -2.816, "standard_error": 0.007, "cells": 6}, "neighbours": {"B": {"O": {"number": 2.976, "median_distance_angstrom": 1.367}}, "O": {"B": {"number": 0.641, "median_distance_angstrom": 1.367}, "Si": {"number": 1.354, "median_distance_angstrom": 1.617}}, "Si": {"O": {"number": 4.0, "median_distance_angstrom": 1.617}}}, "spectrum": {"note": "Near and below the gap it includes the defect states that so fast a quench leaves.", "photon_energy_ev": [7.4, 7.9, 8.4, 8.9, 9.4, 9.9, 10.4, 10.9, 11.4], "epsilon_2": [0.0, 0.003, 0.026, 0.138, 0.56, 1.184, 1.526, 1.621, 1.833]}, "notes_on_the_results": {"remarks": ["HSE06's highest filled and lowest empty levels at Γ, which may be a defect's, lie 7.48, 7.41, 7.58, 7.45 eV apart in the cells. It puts the six levels on each side of the gap 1.17 eV further apart, on average, than r²SCAN does.", "Tauc's line is fitted to the cells' mean r²SCAN spectrum of independent electrons, raised by that much, where α is 30,000 to 200,000 cm⁻¹. α first reaches 10,000 cm⁻¹ at 8.55 eV and 100,000 cm⁻¹ at 9.25 eV.", "The cells' own indices are 1.479, 1.471, 1.484, 1.464, and those cells' mean density is 2.152 g/cm³."]}, "run_times": ["melt and quench on the learned potential PET-MAD-S 1.6 (with VASP's single points, to correct its pressure), 6 runs (101 atoms): 6,829 to 8,253 s each on 4 vCPUs (AMD EPYC).", "r²SCAN+rVV10 relaxation in VASP, 6 runs (101 atoms): 195 to 372 s each on 16 vCPUs (AMD EPYC, Intel Xeon).", "r²SCAN response to a field in VASP, 4 runs (101 atoms): 624 to 1,955 s each on 16 vCPUs (AMD EPYC, Intel Xeon).", "r²SCAN response to a field in VASP (again, by damped steps, as the Born charges had missed their sum rule), 3 runs (101 atoms): 1,307 to 2,708 s each on 16 vCPUs (AMD EPYC).", "r²SCAN+rVV10 force constants in VASP, 4 runs (101 atoms): 436 to 773 s each on 16 vCPUs (AMD EPYC, Intel Xeon).", "r²SCAN+rVV10 elastic constants in VASP, 6 runs (101 atoms): 691 to 1,193 s each on 16 vCPUs (AMD EPYC).", "HSE06 levels in VASP, 4 runs (101 atoms): 136 to 221 s each on 16 vCPUs (AMD EPYC).", "r²SCAN optical spectrum in VASP, 4 runs (101 atoms): 351 to 750 s each on 16 vCPUs (AMD EPYC, Intel Xeon)."]}